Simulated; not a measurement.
{"formula": "Ag5IF4", "space_group": "C2/m", "property": "refractive index and optical absorption", "method": {"name": "r²SCAN by independent particles, moved to HSE06's gap, without excitons, local fields, phonons or spin–orbit coupling", "program": "dft", "known_error": "In our tests on 54 crystals with direct gaps over 1.2 eV, it missed the refractive index measured below the gap by 3% on average, while Abbe numbers were about a quarter too high, and absorption near the edge was often only half the measured."}, "notes": ["The onsets share the error of HSE06's gap. In our tests on 80 compounds of Cu or Ag, HSE06 missed the measured gap by 0.35 eV on average, and was usually too narrow.", "The remaining notes are on the crystal's structure and ground state.", "r²SCAN puts Cu's and Ag's filled d levels too high, so such a compound's gap is typically 1 to 2 eV too narrow, and can close."], "caution": "Some of these results are doubtful; see the notes after them.", "values": {"refractive_index_at_long_wavelengths": 2.26, "electronic_permittivity": 5.12, "refractive_index_at_589_nm": 2.44, "refractive_index_at_589_nm_by_polarisation": {"along b": 2.29, "nearly perpendicular to the ab plane": 2.41, "at 8° from a": 2.61}, "birefringence_at_long_wavelengths": 0.104, "birefringence_at_589_nm": 0.318, "abbe_number": null, "onset_of_direct_absorption_at_1_per_μm_eV": 1.92, "onset_above_band_gap_eV": 0.74, "onset_of_direct_absorption_at_10_per_μm_eV": 3.22, "direct_absorption_at_589_nm_per_μm": 2.9, "efficiency_of_an_ideal_solar_cell_0.5_μm_thick_by_direct_absorption_percent": 22.3}, "structure": {"cell": {"a": 9.719, "b": 4.046, "c": 9.72, "beta": 119.98}, "sites": [["Ag", "2a", 0, 0, 0], ["Ag", "4i", 0.2094, 0, 0.8373], ["Ag", "4i", 0.3594, 0, 0.626], ["I", "2c", 0, 0, 0.5], ["F", "4i", 0.173, 0, 0.2561], ["F", "4i", 0.3985, 0, 0.1086]], "relaxed_in": "r²SCAN", "starting_structure": "a calculated one from the Alexandria database"}, "ground_state": {"method": "r²SCAN", "program": "dft", "energy_above_hull_meV_per_atom": 10, "magnetic_order": "none"}, "notes_on_the_results": {"notes": ["Every transition is moved up by 0.71 eV, which makes the least direct gap 1.20 eV, as in HSE06. The band gap in HSE06 is 1.18 eV, and without phonons nothing is absorbed between the two.", "The transition across r²SCAN's least direct gap, at Γ, is weak: its Kane energy 2|p|²/m is 0.26 eV, as a mean over polarisations. The first transition at that point whose mean Kane energy is 1 eV or more lies 2.86 eV higher.", "Direct absorption that is under 1 per μm, but can still matter in a thick piece, begins at the least direct gap of 1.20 eV.", "Some polarisation reaches 1 per μm at 1.21 eV, and at 1.95 eV all of them do, a spread of 0.74 eV. The first polarisation lies along b and the last nearly perpendicular to the ab plane, 90° apart. In between, the strongest absorption falls back to 1.8 per μm, at 1.95 eV.", "Up to 8 eV, the mean ε₂, smoothed by 0.1 eV, has peaks of 4.8 at 4.1 eV and 4.3 at 5.8 eV.", "Light of 589 nm lies above the direct gap, so the index there is the real part of a complex one, which we haven't tested and which can change fast with the wavelength. The mean index rises by 0.0243 from 656 to 486 nm, for an Abbe number of 59.3, which doesn't count, since the crystal absorbs at or near those wavelengths.", "Sunlight (AM1.5G) offers 41.2 mA/cm² above the band gap of 1.18 eV, of which a film 500 nm thick on a mirror, with no reflection at its front, absorbs 27.8. With only the radiative loss of a perfect absorber with that gap, a film's efficiency would be 22.3%. That is as uncertain as the absorption near the edge.", "The shift exceeds the gap that it corrects, so the strength of the absorption near the edge is uncertain. If p, d or f levels of I form a band edge, spin–orbit coupling mixes them, which can brighten a weak or forbidden transition, though not one that parity forbids, and can shrink the spread between polarisations.", "Spin–orbit coupling, which is left out, narrows the least direct gap by 0.07 eV, and may move the onsets by as much."]}, "run_times": {"this_property": ["HSE06 single point with band energies (10 atoms, 120 k-points, bands at 4 k-points): 27 s on 16 vCPUs (AMD EPYC).", "r²SCAN single point with independent-particle optics (10 atoms, 240 k-points, 105 bands, k·p interpolation between the k-points): 58 s on 4 vCPUs (AMD EPYC).", "r²SCAN single point with independent-particle optics (10 atoms, 240 k-points, 1 k-point for the optics, 13 empty bands): 21 s on 4 vCPUs (AMD EPYC).", "Together these used 12 vCPU-minutes."]}}